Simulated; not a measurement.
{"material": "amorphous SiO₂/largely crystalline HfO₂ with an oxide layer of 50% Mo and 50% Pr", "family": "dipole layers between amorphous silica and largely crystalline hafnia", "design": {"dopant": "Pr", "codopant": "Mo", "share": 50}, "added_cations_1e14_per_cm2": {"Mo": 3.63, "Pr": 3.63}, "method": "Learned potentials made this structure. NEP89 quenched the two films, and PET-MAD relaxed them, and then, with every mass set to 25 u, melted the middle of the stack at 5000 K, held it at 3200 K for 4.5 ps, cooled it to 1400 K in 9 ps and then to 100 K, and relaxed it. r²SCAN in our DFT code at 500 eV (PAW, Γ point, dipole correction) then relaxed it for up to 12 steps, towards 0.12 eV/Å. Atoms tagged 0 stayed where the potentials put them, and those tagged 2 moved as one body. The undoped stacks' and crystalline oxides' values were calculated beforehand in our DFT code, with the same PAW files. A threshold shift is the vacuum step of a blank, which is the same stack with a layer of HfO₂, less this stack's. The learned potential is poor for open 4f shells, so it melted La in place of Pr, and only the DFT relaxation tells the two apart. There Pr is trivalent, with its 4f electrons held in the core, so their levels are left out of the gap.", "check_against_measurements": "This method missed its check: for six elements, differences between mean shifts were 0.32 V off, where 0.25 was allowed and predicting no change gives 0.44. That supports a large change's direction, and not its size. The other quantities are unchecked. No measured shift was compared for Mo. No measured shift was compared for Pr.", "limits": "There is no silicon channel, gate metal or fixed charge, and the layer was put at the interface by hand. The potentials have no explicit long-range electrostatics. PET-MAD's energies favour large dipoles more than r²SCAN's do, so it probably exaggerates differences between layers. The slab's free faces can set its gap. The melt's height is fixed by an assumed volume for each oxide, which the added thickness mostly repeats.", "note": "This is one small glass. Its step scatters from glass to glass by 0.6 to 1.2 V, depending on the layer, so only the mean of many is a prediction. A state's shares are as our DFT code divides it among the atoms, and another division would give other shares.", "caution": "Some of these results are doubtful; see the notes after them.", "zero_of_the_shifts": "The blank only adds HfO₂ to HfO₂, which should shift nothing, yet its vacuum step lies 0.26 ± 0.05 V from that of the stack with no layer, for an unknown cause. So the zero of these shifts is unsure by about that much, and those from the blank were mostly more negative than the measured ones.", "threshold_shift_of_all_cells_V": {"mean": -0.447, "standard_error": 0.077, "cells": 127, "mean_from_the_stack_with_no_layer": -0.185}, "r2SCAN": {"vacuum_step_hafnia_less_silica_eV": -0.631, "slab_gap_eV": 1.808, "highest_filled_state_shares": {"O": 0.94, "Si": 0.0, "Hf": 0.06, "Pr": 0.0, "Mo": 0.0}, "lowest_empty_state_shares": {"O": 0.38, "Si": 0.01, "Hf": 0.02, "Pr": 0.0, "Mo": 0.59}, "threshold_shift_V": -0.889, "largest_force_left_eV_per_angstrom": 0.207, "dopants": {"Mo": {"effective_coordination_number": 4.0, "oxygen_bond_angstrom": 1.791, "share_of_its_oxygens_on_Si": 0.06, "share_of_its_oxygens_on_Hf": 0.31}, "Pr": {"effective_coordination_number": 6.58, "oxygen_bond_angstrom": 2.481, "share_of_its_oxygens_on_Si": 0.25, "share_of_its_oxygens_on_Hf": 0.45}}, "Si_O_Si_bridges": 46, "oxygens_on_one_Si": 4, "O_O_bonds": 0}, "structure_from_the_learned_potentials": {"cell_angstrom": [10.5, 10.5, 30.0], "elements": "O Si O Si O O O Si O O Si Si O O Si Si O Si O Si O O O O O O Si O O Si Si O Si O O O O O O O O O Si O Si Si Si Si O O O O O O O O Si Si O O O O Si Si O O Si O O O O Si O O Hf O Hf O O O O O O O Hf Hf O Hf O O O O O O O O O O O Hf O Hf O O O Hf Hf O Hf O Hf O O O O Hf O O O O O Hf Hf Hf O Hf O Hf O O O O O Hf Hf O Hf Hf Hf O Hf O Hf O O O Pr Pr O O O O O O O Pr O Mo O Mo Pr O O Mo O O O O Mo O", "tags": "10011010111001110001011000111001110010000001100101111000100010110011111012112111111111122212211122222221211122212221212122211111222121122221112211111111111111111111111111", "positions_angstrom": [[6.199, 1.389, 12.308], [8.084, 5.656, 6.504], [2.458, 1.23, 7.701], [1.42, 2.335, 10.97], [4.059, 6.045, 9.814], [4.621, 7.228, 5.41], [2.169, 3.17, 9.783], [8.967, 0.831, 7.089], [3.974, 7.227, 12.135], [5.703, 8.187, 10.448], [3.744, 3.523, 12.438], [7.81, 8.662, 6.706], [7.625, 8.585, 8.339], [8.229, 6.657, 10.382], [3.16, 6.242, 11.156], [6.58, 9.152, 9.482], [8.011, 5.58, 8.133], [2.859, 3.557, 5.672], [8.404, 7.239, 6.178], [8.133, 6.572, 11.989], [5.014, 1.647, 7.147], [8.697, 8.027, 12.427], [0.078, 2.965, 11.693], [6.356, 9.006, 6.074], [0.539, 3.223, 7.869], [4.599, 8.04, 7.873], [6.315, 2.585, 11.172], [9.477, 4.395, 9.938], [6.565, 6.59, 12.429], [5.016, 5.669, 5.824], [3.93, 6.607, 8.299], [7.499, 9.881, 10.612], [1.245, 7.367, 9.145], [2.924, 4.873, 12.016], [9.648, 1.973, 6.14], [4.716, 5.544, 7.402], [1.164, 0.904, 10.266], [10.43, 6.488, 8.857], [6.643, 5.344, 5.74], [5.637, 10.237, 8.663], [2.336, 6.854, 8.057], [2.965, 3.714, 7.283], [6.07, 1.26, 8.294], [7.834, 3.075, 11.414], [5.486, 7.803, 12.043], [10.417, 3.417, 6.35], [4.815, 8.59, 6.344], [8.61, 9.5, 11.738], [9.85, 0.458, 8.383], [9.965, 9.734, 10.914], [8.323, 10.456, 13.014], [2.657, 2.249, 12.041], [1.78, 6.958, 10.646], [3.967, 4.629, 5.077], [7.546, 1.38, 7.647], [0.984, 8.976, 8.949], [7.227, 1.011, 13.559], [3.644, 0.997, 6.559], [3.87, 9.921, 6.128], [9.304, 4.615, 6.12], [5.082, 3.575, 11.475], [1.226, 3.705, 5.368], [9.057, 5.806, 9.302], [9.238, 3.887, 11.438], [8.76, 9.914, 6.301], [3.258, 1.998, 5.312], [0.212, 10.268, 9.581], [8.38, 5.916, 16.874], [6.07, 2.128, 9.652], [6.75, 3.299, 15.928], [7.916, 0.922, 16.738], [2.073, 2.758, 8.235], [8.428, 5.174, 21.031], [3.144, 9.101, 23.102], [8.642, 3.733, 19.613], [0.741, 6.401, 16.976], [1.392, 7.987, 23.387], [1.438, 2.546, 21.312], [1.471, 10.488, 20.717], [1.642, 3.607, 17.409], [8.398, 8.635, 17.232], [1.441, 5.226, 21.086], [1.238, 0.832, 17.868], [4.924, 5.239, 20.94], [3.018, 1.131, 20.852], [3.105, 6.543, 20.754], [5.51, 9.733, 17.561], [10.143, 0.074, 24.49], [8.391, 4.172, 24.916], [4.89, 4.171, 24.923], [1.419, 7.682, 21.248], [8.394, 1.366, 24.865], [1.395, 9.426, 24.914], [5.522, 6.486, 16.396], [6.823, 9.793, 20.194], [4.899, 2.456, 21.287], [10.142, 9.102, 23.1], [8.391, 9.424, 24.916], [4.892, 6.614, 24.866], [3.144, 5.321, 24.492], [10.139, 1.324, 22.905], [3.144, 0.071, 24.492], [1.389, 6.615, 24.859], [9.264, 10.412, 19.688], [1.388, 1.367, 24.862], [10.324, 1.039, 20.794], [10.255, 6.473, 20.743], [3.148, 2.439, 19.311], [6.643, 0.072, 24.492], [3.145, 3.852, 23.101], [8.391, 2.736, 23.39], [8.43, 7.726, 21.205], [6.638, 3.852, 23.102], [3.144, 1.325, 22.91], [4.893, 9.422, 24.919], [1.411, 3.804, 19.667], [6.637, 6.575, 22.91], [8.172, 2.197, 14.166], [6.64, 9.103, 23.1], [9.578, 7.546, 15.105], [10.142, 6.574, 22.906], [8.391, 7.987, 23.39], [6.641, 5.32, 24.494], [8.374, 8.744, 19.296], [4.896, 7.772, 21.244], [6.57, 4.973, 17.101], [6.749, 4.724, 19.146], [5.09, 8.814, 19.354], [1.395, 4.173, 24.916], [3.144, 6.575, 22.908], [4.896, 1.365, 24.868], [6.187, 2.136, 19.024], [8.394, 6.613, 24.86], [4.775, 3.742, 19.58], [6.694, 6.27, 20.814], [10.143, 3.85, 23.101], [4.892, 7.984, 23.391], [1.394, 2.736, 23.388], [10.143, 5.321, 24.489], [2.576, 6.982, 14.932], [6.458, 1.129, 20.736], [4.529, 0.035, 20.27], [4.891, 2.734, 23.392], [6.641, 1.326, 22.908], [2.068, 9.608, 13.436], [5.592, 8.991, 13.109], [5.193, 1.521, 16.927], [6.358, 8.62, 15.706], [2.877, 1.541, 15.781], [6.629, 7.43, 19.151], [10.278, 2.478, 19.414], [10.228, 4.937, 19.302], [8.958, 5.203, 12.414], [4.772, 4.015, 17.501], [4.164, 2.992, 13.867], [3.138, 5.937, 17.075], [1.082, 9.098, 16.138], [9.666, 7.187, 16.768], [8.635, 3.454, 17.506], [8.435, 2.383, 16.065], [4.011, 0.528, 13.487], [8.248, 2.292, 21.108], [3.075, 5.017, 19.251], [2.298, 8.724, 14.971], [10.318, 2.172, 15.717], [9.932, 7.507, 19.012], [3.902, 9.466, 15.412], [6.192, 0.541, 14.737], [1.404, 1.997, 16.67], [3.538, 7.555, 18.954]]}, "structure_after_r2SCAN": {"cell_angstrom": [10.5, 10.5, 30.0], "elements": "O Si O Si O O O Si O O Si Si O O Si Si O Si O Si O O O O O O Si O O Si Si O Si O O O O O O O O O Si O Si Si Si Si O O O O O O O O Si Si O O O O Si Si O O Si O O O O Si O O Hf O Hf O O O O O O O Hf Hf O Hf O O O O O O O O O O O Hf O Hf O O O Hf Hf O Hf O Hf O O O O Hf O O O O O Hf Hf Hf O Hf O Hf O O O O O Hf Hf O Hf Hf Hf O Hf O Hf O O O Pr Pr O O O O O O O Pr O Mo O Mo Pr O O Mo O O O O Mo O", "tags": "10011010111001110001011000111001110010000001100101111000100010110011111012112111111111122212211122222221211122212221212122211111222121122221112211111111111111111111111111", "positions_angstrom": [[6.192, 1.435, 12.223], [8.084, 5.656, 6.504], [2.458, 1.23, 7.701], [1.418, 2.343, 10.979], [4.056, 6.058, 9.816], [4.621, 7.228, 5.41], [2.164, 3.17, 9.781], [8.967, 0.831, 7.089], [3.977, 7.286, 12.121], [5.712, 8.174, 10.415], [3.766, 3.567, 12.409], [7.81, 8.662, 6.706], [7.625, 8.585, 8.339], [8.242, 6.682, 10.381], [3.164, 6.28, 11.163], [6.587, 9.157, 9.479], [8.011, 5.58, 8.133], [2.859, 3.557, 5.672], [8.404, 7.239, 6.178], [8.122, 6.589, 11.987], [5.014, 1.647, 7.147], [8.674, 8.045, 12.449], [0.074, 2.979, 11.69], [6.356, 9.006, 6.074], [0.539, 3.223, 7.869], [4.599, 8.04, 7.873], [6.299, 2.646, 11.118], [9.503, 4.418, 9.937], [6.551, 6.605, 12.404], [5.016, 5.669, 5.824], [3.93, 6.607, 8.299], [7.499, 9.889, 10.607], [1.244, 7.369, 9.145], [2.927, 4.916, 12.026], [9.648, 1.973, 6.14], [4.716, 5.544, 7.402], [1.154, 0.913, 10.267], [10.43, 6.488, 8.857], [6.643, 5.344, 5.74], [5.637, 10.237, 8.663], [2.336, 6.854, 8.057], [2.965, 3.714, 7.283], [6.07, 1.26, 8.294], [7.818, 3.131, 11.33], [5.497, 7.84, 12.024], [10.417, 3.417, 6.35], [4.815, 8.59, 6.344], [8.603, 9.517, 11.746], [9.85, 0.458, 8.383], [9.957, 9.724, 10.909], [8.312, 10.505, 12.995], [2.672, 2.286, 12.035], [1.779, 6.98, 10.646], [3.967, 4.629, 5.077], [7.546, 1.38, 7.647], [0.984, 8.976, 8.949], [7.242, 1.125, 13.47], [3.644, 0.997, 6.559], [3.87, 9.921, 6.128], [9.304, 4.615, 6.12], [5.07, 3.641, 11.407], [1.226, 3.705, 5.368], [9.057, 5.818, 9.304], [9.236, 3.906, 11.43], [8.76, 9.914, 6.301], [3.258, 1.998, 5.312], [0.209, 10.267, 9.585], [8.372, 6.458, 16.222], [6.038, 2.164, 9.611], [6.846, 3.65, 15.589], [8.008, 1.37, 16.618], [2.073, 2.758, 8.235], [8.458, 5.529, 20.762], [3.209, 9.475, 22.797], [8.66, 4.102, 19.343], [0.733, 6.548, 16.819], [1.457, 8.36, 23.082], [1.512, 2.936, 20.993], [1.544, 10.88, 20.407], [1.76, 3.928, 17.098], [8.486, 9.029, 16.901], [1.494, 5.599, 20.772], [1.178, 1.225, 17.66], [5.013, 5.612, 20.635], [3.088, 1.516, 20.548], [3.167, 6.903, 20.452], [5.516, 10.137, 17.314], [10.208, 0.448, 24.185], [8.456, 4.545, 24.611], [4.955, 4.544, 24.619], [1.476, 8.049, 20.93], [8.459, 1.739, 24.56], [1.46, 9.799, 24.609], [5.527, 6.781, 16.132], [6.89, 10.172, 19.873], [4.97, 2.846, 20.982], [10.207, 9.475, 22.796], [8.456, 9.797, 24.611], [4.957, 6.988, 24.562], [3.209, 5.695, 24.187], [10.204, 1.698, 22.601], [3.209, 0.444, 24.188], [1.454, 6.989, 24.554], [9.327, 10.782, 19.415], [1.453, 1.74, 24.558], [10.393, 1.419, 20.49], [10.308, 6.846, 20.444], [3.254, 2.78, 18.977], [6.708, 0.446, 24.188], [3.21, 4.225, 22.796], [8.456, 3.109, 23.085], [8.501, 8.099, 20.875], [6.703, 4.226, 22.798], [3.209, 1.698, 22.605], [4.958, 9.796, 24.615], [1.449, 4.175, 19.354], [6.702, 6.949, 22.606], [8.197, 2.34, 13.97], [6.705, 9.477, 22.795], [10.222, 8.113, 14.941], [10.207, 6.947, 22.601], [8.456, 8.36, 23.085], [6.706, 5.694, 24.189], [8.432, 9.14, 18.953], [4.962, 8.144, 20.946], [6.699, 5.324, 16.76], [6.837, 5.161, 18.808], [5.131, 9.202, 19.079], [1.46, 4.547, 24.611], [3.209, 6.948, 22.604], [4.961, 1.739, 24.564], [6.329, 2.551, 18.758], [8.459, 6.986, 24.555], [4.859, 4.115, 19.286], [6.762, 6.672, 20.502], [10.208, 4.223, 22.796], [4.957, 8.358, 23.086], [1.459, 3.109, 23.084], [10.208, 5.695, 24.184], [2.414, 7.17, 14.758], [6.532, 1.494, 20.455], [4.615, 0.403, 20.05], [4.956, 3.108, 23.088], [6.706, 1.7, 22.604], [1.882, 9.997, 13.554], [5.648, 9.073, 13.028], [5.315, 1.941, 16.642], [6.401, 8.88, 15.583], [2.992, 1.665, 15.658], [6.683, 7.839, 18.826], [10.305, 2.86, 19.113], [10.252, 5.298, 19.041], [8.952, 5.222, 12.405], [4.882, 4.366, 17.198], [4.242, 3.045, 13.818], [3.259, 6.249, 16.826], [1.394, 9.263, 16.472], [9.825, 7.538, 16.517], [8.686, 3.964, 17.177], [8.546, 2.756, 15.822], [3.994, 0.582, 13.463], [8.314, 2.662, 20.834], [3.146, 5.348, 18.986], [2.174, 8.907, 14.967], [10.417, 2.505, 15.434], [9.964, 7.85, 18.654], [3.899, 9.445, 15.197], [6.203, 0.717, 14.656], [1.498, 2.298, 16.422], [3.623, 7.879, 18.653]]}, "notes_on_the_results": {"known_limit": "Where our DFT code holds a lanthanide's 4f shell in the core, it uses pslibrary's PAW files with an added f projector. That projector was set by agreement with VASP, so a repeat in VASP isn't wholly independent. "}, "run_times": ["melt and quench of 2 cells with the learned potential PET-MAD, 64 runs (170 atoms): 4,188 to 8,327 s each on 4 vCPUs (AMD EPYC).", "r²SCAN relaxation in our DFT code, 128 runs (170 atoms): 178 to 1,289 s each on 16 vCPUs (AMD EPYC, Intel Xeon).", "HSE06 single point in our DFT code, 4 runs (170 atoms): 519 to 1,327 s each on 16 vCPUs (AMD EPYC, Intel Xeon)."]}